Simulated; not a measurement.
{"formula": "Zn3CoO4", "space_group": "Pmn2_1", "property": "lattice thermal conductivity", "of": {"temperature_K": 300}, "method": {"name": "the phonons' Boltzmann equation with three-phonon, four-phonon and isotope scattering but none by spins, and wave-like tunnelling between branches, on forces from r²SCAN+U", "program": "The DFT code, phono3py 4.13 and FourPhonon 1.3, with our own scripts for the force constants", "known_error": "In our test of r²SCAN near 300 K on 44 crystals that are bonded in three dimensions, it lay typically 13% above single crystals' measured values and 50% above polycrystals', and one in ten was off by a factor of 2. None of those was a metal or a magnet, or held hydrogen."}, "notes": ["The conductivity is a mean over directions, for the perfect lattice as it is at 0 K, whether or not that survives to this temperature.", "The force constants were fitted to the forces in 46 randomly displaced supercells, with Born charges found by perturbation theory with PBEsol+U, on the crystal as relaxed in that, with a U of 3.32 eV on Co.", "The strongest bonds set the cubic forces' share, which says little of a loosely held atom.", "The carriers' medians are weighted by the heat that each mode carries, and that of the free path needn't be the product of the other two. These medians follow whichever modes still carry the heat, so more scattering can raise them.", "Branches are counted from the lowest at each wavevector.", "The phonons' mesh has 441 wavevectors, and a listed mode's share of the heat is that of all its equivalent wavevectors together. The modes nearest Γ also stand for the longer waves that the mesh misses, so their shares, and those of the lowest frequencies, depend on the mesh.", "Tunnelling between branches is in the conductivity, and is left out of the shares of the heat and of the medians.", "The grains' walls are taken to scatter every phonon. The values by axis within one grain include tunnelling.", "The crystal is taken as perfectly ordered, and any mixing of its elements on one kind of site, as in a solid solution, would usually lower the conductivity, and greatly if their masses differ widely.", "An element's sites are numbered in the order in which the structure lists them.", "The heat capacity and the diffusivity too are the vibrations' alone.", "Wavevectors q are in the reciprocal axes of the conventional cell.", "The remaining notes are on the crystal's structure and ground state.", "In our tests on oxides, the gap in r²SCAN with a U missed measured ones by 0.5 eV on average, and was about as often too wide as too narrow.", "r²SCAN+U can choose the wrong magnetic order, or give one to a crystal that really has none."], "structure": {"cell": {"a": 6.484, "b": 5.616, "c": 5.215}, "sites": [["Zn", "2a", 0, 0.1677, 0], ["Zn", "4b", 0.2501, 0.3337, 0.4998], ["Co", "2a", 0, 0.8337, 0.4998], ["O", "2a", 0, 0.169, 0.3793], ["O", "2a", 0, 0.834, 0.8829], ["O", "4b", 0.2513, 0.6658, 0.379]], "relaxed_in": "r²SCAN+U (U = 2.3 eV on Co)", "starting_structure": "a calculated one from the Alexandria database"}, "values": {"conductivity_W_per_m_K": 41, "conductivity_by_axis_W_per_m_K": {"a": 38, "b": 38, "c": 46}, "isotopically_pure_conductivity_W_per_m_K": 44, "conductivity_in_100_nm_grains_W_per_m_K": 19, "conductivity_by_axis_within_one_100_nm_grain_W_per_m_K": {"a": 17, "b": 18, "c": 22}, "frequency_below_which_heat_is_carried_in_100_nm_grains_cm-1": {"50%": 104, "90%": 194}, "percent_of_heat_by_the_lowest_three_branches_in_100_nm_grains": 37, "lattice_thermal_diffusivity_mm2_per_s": 15, "isochoric_heat_capacity_MJ_per_m3_K": 2.79, "heat_carriers": {"median_free_path_nm": 110, "median_speed_km_per_s": 2.7, "median_lifetime_ps": 43, "percent_of_heat_capacity_that_carries_half_the_heat": 2.0}, "frequency_below_which_heat_is_carried_cm-1": {"50%": 72, "90%": 156}, "percent_of_heat_by_frequency_cm-1": {"0 to 40": 11, "40 to 60": 25, "60 to 80": 20, "80 to 100": 12, "100 to 120": 10, "120 to 140": 7, "140 to 160": 5, "160 to 180": 3, "180 to 200": 2, "over 200": 5}, "percent_of_heat_by_branch": {"1": 17, "2": 19, "3": 26, "4": 4, "5": 3, "6": 3, "7 to 48": 27}, "modes_that_carry_the_most_heat": [{"branch": 3, "at": "q = (0, 0, 1/9)", "equivalent_wavevectors": 2, "frequency_cm-1": 46, "speed_km_per_s": 6.4, "lifetime_ps": 250, "percent_of_heat": 4.2}, {"branch": 3, "at": "q = (1/7, 0, 0)", "equivalent_wavevectors": 2, "frequency_cm-1": 44, "speed_km_per_s": 5.9, "lifetime_ps": 260, "percent_of_heat": 3.9}, {"branch": 3, "at": "q = (1/7, 0, 1/9)", "equivalent_wavevectors": 4, "frequency_cm-1": 59, "speed_km_per_s": 5.8, "lifetime_ps": 130, "percent_of_heat": 3.2}, {"branch": 3, "at": "q = (0, 1/7, 0)", "equivalent_wavevectors": 2, "frequency_cm-1": 49, "speed_km_per_s": 5.8, "lifetime_ps": 180, "percent_of_heat": 3.1}, {"branch": 3, "at": "q = (0, 1/7, 1/9)", "equivalent_wavevectors": 4, "frequency_cm-1": 65, "speed_km_per_s": 5.8, "lifetime_ps": 100, "percent_of_heat": 2.8}, {"branch": 3, "at": "q = (1/7, 1/7, 0)", "equivalent_wavevectors": 4, "frequency_cm-1": 66, "speed_km_per_s": 5.8, "lifetime_ps": 100, "percent_of_heat": 2.8}, {"branch": 3, "at": "q = (1/7, 1/7, 1/9)", "equivalent_wavevectors": 8, "frequency_cm-1": 78, "speed_km_per_s": 5.7, "lifetime_ps": 60, "percent_of_heat": 2.7}, {"branch": 2, "at": "q = (1/7, 0, 1/9)", "equivalent_wavevectors": 4, "frequency_cm-1": 30, "speed_km_per_s": 3.5, "lifetime_ps": 120, "percent_of_heat": 1.1}], "heat_capacity_weighted_anharmonic_linewidth_percent_of_frequency": 0.73, "cubic_forces_at_classical_thermal_displacements_percent_of_harmonic": 22, "four_phonon_percent_of_heat_carrying_phonons_scattering": 15, "tunnelling_percent_of_conductivity": 1}, "ground_state": {"method": "r²SCAN+U", "program": "dft", "energy_above_hull_meV_per_atom": 5, "magnetic_order": "antiferromagnetic"}, "notes_on_the_results": {"notes": ["The forces are those of the antiferromagnetic state that was calculated, at 0 K. Its spins or orbitals then have less symmetry than the crystal, so the fit averages the force constants over their domains, and misses the harmonic forces by 0.7%. Heat that the spins carry is left out, and so is their scattering of phonons. That scattering would lower the lattice's part, above all where the spins are disordered. In our test at 300 K, MnF₂, MnO and MnTe, and NiO and Fe₂O₃ with a U, came out at 0.7 to 1.4 times their measured conductivities, but Cr₂O₃ at 3.4 times.", "The conductivity would be 19% higher without four-phonon scattering, and 1% lower in the relaxation-time approximation.", "Our own correction for the longest sound waves, which phono3py's mesh samples poorly, gives 12% of the conductivity.", "By the fitted force constants, the lowest optical mode at Γ is 85 cm⁻¹, moving the atoms mostly along a, with 76% of its kinetic energy on Zn (66% on Zn2 and 11% on Zn1) and 15% on O; and the lowest mode of the waves that double the cell, at q = (0, 1/2, 0), is 65 cm⁻¹, moving the atoms mostly along a, with 66% of its kinetic energy on Zn (48% on Zn2 and 19% on Zn1), 17% on O and 17% on Co. A mode can be low because its atoms are heavy, so these shares needn't show which atom is held most loosely.", "A separate calculation of its harmonic spectrum, by frozen waves, found no imaginary mode at its own wavevectors."]}, "run_times": {"this_property": ["Drawing of randomly displaced supercells: 4 s on 4 vCPUs (Intel Xeon).", "r²SCAN+U single point, 50 runs (spin-polarised): from 41 s (128 atoms, 3 k-points) to 5.7 min (160 atoms, 12 k-points) on 16 vCPUs, summing to 86 min.", "PBEsol+U single point, 2 runs (32 atoms, 32 k-points, spin-polarised): 28 to 33 s each on 4 vCPUs (AMD EPYC).", "PBEsol+U single point, 2 runs (32 atoms, spin-polarised): 31 s (128 k-points) and 32 s (120 k-points) on 16 vCPUs (AMD EPYC).", "PBEsol+U search for the lowest filling of the orbitals (32 atoms, 8 k-points, spin-polarised, light settings): 31 s on 4 vCPUs (AMD EPYC).", "PBEsol+U relaxation (32 atoms, 54 k-points, spin-polarised, 4 steps): 44 s on 16 vCPUs (AMD EPYC).", "PBEsol+U single point with band energies, 3 runs (32 atoms, 120 k-points, spin-polarised): from 39 s (bands at 10 k-points) to 78 s (bands at 128 k-points) on 16 vCPUs (AMD EPYC), summing to 2.7 min.", "PBEsol+U DFPT permittivity and Born charges with their ground state (32 atoms, 54 k-points, 128-point k-mesh for the density and further k-points of its own for the field's response, spin-polarised): 3.3 min on 32 vCPUs (AMD EPYC).", "phono3py and FourPhonon, phonon Boltzmann transport with three-phonon scattering and randomly sampled four-phonon processes, after a fit of force constants to given forces (16 atoms, 441 three-phonon q-points): 3.4 min on 16 vCPUs (Intel Xeon).", "Together these used 27 vCPU-hours."]}}